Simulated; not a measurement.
{"formula": "AlTa7N8", "space_group": "Fm-3m", "property": "barrier to an atom's migration", "of": {"atom": "N", "mechanism": "vacancy", "path": "the easiest"}, "method": {"name": "a search for hops in the learned potential PET-MAD, which gave no path to be calculated in r²SCAN", "program": "UPET 0.3.1 and ASE 3.30", "known_error": "Nonmetals' vacancies in metals weren't tested against measurements, but plain r²SCAN missed 15 measured barriers of other vacancies by 0.12 eV on average."}, "notes": ["Within one search, any second potential only recalculates the energies, with no atom moved, and its figures aren't given here.", "The values leave out spin–orbit coupling."], "values": {"barrier_eV": null}, "structure": {"cell": {"a": 8.722}, "sites": [["Al", "4a", 0, 0, 0], ["Ta", "4b", 0.5, 0.5, 0.5], ["Ta", "24d", 0, 0.25, 0.25], ["N", "8c", 0.25, 0.25, 0.25], ["N", "24e", 0.2285, 0, 0]], "relaxed_in": "r²SCAN", "starting_structure": "an ordered model of a disordered alloy, made by putting other elements into a structure from the Materials Project or the Crystallography Open Database and relaxing it with the learned potential PET-OMat"}, "ground_state": {"method": "r²SCAN", "program": "dft", "energy_above_hull_meV_per_atom": 373, "magnetic_order": "none"}, "notes_on_the_results": {"notes": ["No barrier is given, since the perfect crystal is unstable in the learned potential PET-MAD: relaxed from small random shifts, its atoms end up to 0.2 Å from their sites, and its energy falls by 54 meV per atom, which is too far for the search to follow hops between those sites. That rests on structures that the potential relaxed and DFT didn't."]}, "run_times": {"this_property": ["The learned potential PET-MAD, relaxations and nudged elastic bands for a vacancy's hops, unfinished (63 atoms): 35 s on 16 vCPUs (AMD EPYC)."]}}